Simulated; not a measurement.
{"formula": "CaCO3·H2O", "space_group": "P3_1", "property": "band gap under pressure", "method": {"name": "r²SCAN+rVV10, from cells of slightly less and more volume with the shape and atoms relaxed, at 0 K", "program": "dft", "known_error": "In our tests of r²SCAN on nine mostly stiff crystals without moments, the gap's dE/d ln V was on average 1.0 eV from the measured one and its dE/dP 7 meV per GPa, though a soft crystal's error per GPa can be many times that."}, "notes": ["The remaining notes are on the crystal's structure and ground state.", "The gap in r²SCAN+rVV10 is typically 20 to 30% too narrow, by our tests."], "structure": {"cell": {"a": 10.423, "c": 7.481}, "sites": [["Ca", "3a", 0.0906, 0.1838, 0], ["Ca", "3a", 0.1493, 0.573, 0.3459], ["Ca", "3a", 0.4824, 0.2496, 0.3589], ["H", "3a", 0.1248, 0.3394, 0.5941], ["H", "3a", 0.1135, 0.7823, 0.1022], ["H", "3a", 0.3312, 0.1131, 0.9178], ["H", "3a", 0.3307, 0.2112, 0.7607], ["H", "3a", 0.4412, -0.0025, 0.5904], ["H", "3a", 0.464, 0.4568, 0.0993], ["C", "3a", 0.1793, 0.0804, 0.2984], ["C", "3a", 0.2292, 0.7406, 0.7184], ["C", "3a", 0.5684, 0.4136, 0.733], ["O", "3a", 0.0042, 0.0643, 0.5478], ["O", "3a", 0.1183, 0.4188, 0.0838], ["O", "3a", 0.1163, 0.6868, 0.6127], ["O", "3a", 0.1957, 0.7939, 0.1783], ["O", "3a", 0.238, 0.0274, 0.4064], ["O", "3a", 0.2477, 0.2216, 0.268], ["O", "3a", 0.2643, 0.1299, 0.8417], ["O", "3a", 0.2672, 0.6574, 0.7997], ["O", "3a", 0.4457, 0.0868, 0.0962], ["O", "3a", 0.4547, 0.36, 0.627], ["O", "3a", 0.5265, 0.0687, 0.5188], ["O", "3a", 0.6036, 0.3287, 0.815]], "relaxed_in": "r²SCAN+rVV10", "starting_structure": "a measured one from the Crystallography Open Database"}, "values": {"gap_slope_with_pressure_meV_per_GPa": 129, "gap_slope_with_log_volume_eV": -7.48, "least_direct_gap_slope_with_log_volume_eV": -7.69, "hydrostatic_bulk_modulus_GPa": 57.8}, "ground_state": {"method": "r²SCAN+rVV10", "program": "dft", "energy_above_hull_meV_per_atom": 5, "band_gap_eV": 6.06, "magnetic_order": "none"}, "notes_on_the_results": {"notes": ["With 2% less and more volume (steps of 0.02 in ln V), and the shape and atoms relaxed, the pressure changes by +1.22 and −1.10 GPa, which is a bulk modulus of 57.8 GPa. Each 1% of volume changes a by 0.33% and c by 0.35%.", "The r²SCAN+rVV10 gap changes by +151 meV when squeezed and by −149 meV when stretched, so dE/d ln V is −7.48 eV and dE/dP is 129.5 meV per GPa.", "The least direct gap changes by +155 meV when squeezed and by −153 meV when stretched, so its dE/d ln V is −7.69 eV and its dE/dP is 133.0 meV per GPa."]}, "run_times": {"this_property": ["r²SCAN+rVV10 relaxation in a fixed cell, 5 runs (72 atoms, 48 k-points): from 36 s (3 steps) to 2.3 min (5 steps) on 16 vCPUs, summing to 7.7 min.", "r²SCAN+rVV10 single point with band energies, 3 runs (72 atoms, 12 k-points, bands at 26 k-points): 21 to 65 s each on 16 vCPUs, summing to 2.1 min.", "Together these used 2.6 vCPU-hours."]}}